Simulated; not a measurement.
{"formula": "MgZrPd6", "space_group": "P4/mmm", "property": "Bader charges", "method": {"name": "r²SCAN, with Bader's analysis of the density", "program": "our DFT code", "known_error": "In our tests on over 100 crystals, our DFT code's and VASP's mean charges of an element differed by 0.01 e in the median, and by about 0.3 e at most, in perchlorates, where our DFT code's match a calculation with all the electrons."}, "notes": ["A Bader charge is not an oxidation state: in a salt it's usually smaller, and in an alloy it also counts how the atoms share the space.", "Our own script averages the atoms' charges, and gives any maximum of the density on a bond between two like atoms of a non-metal or metalloid to those atoms.", "Electrons between the atoms, as in an electride, count as an atom's unless the density has a maximum there."], "values": {"mean_charges_e": {"Mg": 1.61, "Zr": 1.82, "Pd": -0.57}, "mean_basin_volumes_Å3": {"Mg": 5.5, "Zr": 12.3, "Pd": 17.9}}, "structure": {"cell": {"a": 3.981, "c": 7.883}, "sites": [["Mg", "1a", 0, 0, 0], ["Zr", "1b", 0, 0, 0.5], ["Pd", "1c", 0.5, 0.5, 0], ["Pd", "1d", 0.5, 0.5, 0.5], ["Pd", "4i", 0, 0.5, 0.2494]], "relaxed_in": "r²SCAN", "starting_structure": "a calculated one from the Alexandria database"}, "ground_state": {"method": "r²SCAN", "program": "our DFT code", "energy_above_hull_meV_per_atom": 0, "magnetic_order": "none"}, "run_times": {"this_property": ["Our DFT code, r²SCAN single point with Bader charges (8 atoms, 810 k-points): 24 s on 4 vCPUs (AMD EPYC)."]}}